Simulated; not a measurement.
{"property": "XPS core-level shifts at a defect", "host": "silicon", "formula": "Si", "space_group": "Fd-3m", "defect": "an interstitial N next to an interstitial O", "symbol": "N_i–O_i(-1)", "charge": -1, "series": ["Core-level shifts of N in silicon", "Core-level shifts of O in silicon", "Core-level shifts of the host's atoms around an interstitial guest next to an interstitial O in silicon"], "method": "Every value is calculated by DFT, and not measured, in the plane-wave PAW program VASP 6.6.1. The cell has 216 sites, on a lattice from r²SCAN in our DFT code, with one mean-value k-point, a cutoff of 410 eV and the PAW files N, O and Si_GW. The start is the lowest state of this charge in an earlier search of many sites, shapes and spins, in r²SCAN and HSE06. Its relaxation is in the meta-GGA r²SCAN, as a closed shell. That state's bonds, charges and core levels are used to choose at most three atoms, within 5.5 Å of the defect. On that structure, r²SCAN, the screened hybrid HSE06 and the GGA PBEsol give each one's binding energy as the difference of two total energies (ΔSCF), without and with a whole core hole. Its electron leaves the cell, the valence electrons relax, and the atoms and the other core electrons are held. The hole has no spin, and there is no spin–orbit coupling. Such an energy holds a constant of the PAW file, so only its shift is given, from a reference in the same supercell. Our own code aligns each cell with the perfect one by its far atoms' core levels, and takes out the potential of a charged defect's images, as Kumagai and Oba's point charges (Phys. Rev. B 89, 195205) in the crystal's calculated static permittivity. The warm-ups start from neutral atoms' density, which in a charged cell draws a harmless warning from VASP's mixer (BRMIX).", "definitions": "A positive shift is to a higher binding energy. It's that between two peaks of one sample, with one Fermi level, in the limit of few defects. A defect that moves the Fermi level also moves all the peaks together, which isn't counted. A charged defect's own potential is counted, with no screening by free carriers or by a nearby defect of the other sign. The initial-state part is from the Kohn–Sham core level in the ground state, and the screening part is the rest, which is negative where the electrons screen the hole better than at the reference. The final state is the one that an SCF with a closed shell reached, and there are no satellites, widths or intensities. Few atoms lie beside a dilute defect, so a shift doesn't show that its peak could be seen. A small v is a vacancy.", "lab_check": "This method missed its lab check, whose mark was a mean miss of 25%. On 36 shifts of a host's atom with one or two known bonds changed, r²SCAN's mean miss was 0.63 eV, or 56% of the measured shifts' mean size (59% in HSE06 and 52% in PBEsol). Of the 34 that were measured at 0.3 eV or more, it gave 33 the right sign and 1 almost no shift, but it gave the smaller shift of Si–H in silicon the wrong sign. All are lines of O, C, Si, Ge or As, so no metal's line was checked, and none was measured at a lone defect in a bulk crystal. They are of the same bond at a surface, at an interface or in a film, where its strain, screening and charge differ. Our shift was too large in 13 of the 14 where our defect was charged (mostly O–H), and too small in 15 of the 22 where it was neutral. On 6 shifts between two forms of a guest, mostly in heavily doped or implanted samples, r²SCAN's mean miss was 2.55 eV (89%), with every sign right. Most of that miss is from two shifts in SiO₂ between forms of opposite charge, which it made about 2.5 times too large.", "known_error": "In our tests in r²SCAN, a cell about twice as large moved 35 shifts at 16 charged defects by a mean 0.02 eV (1.5% of their mean size) and at most 0.08, and 12 shifts at 6 neutral ones by a mean 0.04 eV (6%) and at most 0.15, at a deep defect in silicon. A cutoff of 600 eV with harder PAW files for the light elements moved 20 shifts by a mean 0.01 eV (0.7%). Like atoms' core levels in the perfect cells differ by up to 0.04 eV, and mostly by under 0.01, so a shift of under 0.1 eV means little. Searching 61 defects again, with three times the random moves, found a lower state at 7 of their 183 stable charges (4%).", "notes": ["With one k-point, atoms that should be alike beside a deep defect in silicon can differ in their places and shifts, and the most shifted of them is the one given. ", "In our tests on a few gas molecules, the frozen core of this PAW file for Si made Si 2p shifts about 10% larger than all-electron ΔSCF's in PySCF with bonds to F or Cl, and about 20% with bonds to O."], "lines": [{"line": "N 1s", "atom": "N1", "which": "the defect's own N", "neighbours_in_r²SCAN": "3 Si at 1.72 to 1.76 Å", "against": "the line of N_Si(-1) in the same crystal", "shift_eV": {"r²SCAN": -0.42, "HSE06": -0.48, "PBEsol": -0.36}, "agreement_between_methods": "The three methods agree on the sign. They span 0.12 eV, or 29% of their mean size.", "parts_in_r²SCAN_eV": {"initial_state": -0.85, "screening": 0.43}, "alignment_and_images_included_in_r²SCAN_eV": 0.07, "reference_sites_in_r²SCAN": [{"neighbours": "3 Si at 1.83 Å"}]}, {"line": "O 1s", "atom": "O2", "which": "the defect's own O", "neighbours_in_r²SCAN": "2 Si at 1.64 to 1.65 Å", "against": "the line of O_i(0) in the same crystal", "shift_eV": {"r²SCAN": 0.05, "HSE06": 0.07, "PBEsol": 0.04}, "agreement_between_methods": "The three methods agree that it's within 0.1 eV of zero. They span 0.03 eV.", "parts_in_r²SCAN_eV": {"initial_state": 0.13, "screening": -0.08}, "alignment_and_images_included_in_r²SCAN_eV": -0.18, "reference_sites_in_r²SCAN": [{"neighbours": "2 Si at 1.61 Å"}]}, {"line": "Si 2p", "atom": "Si3", "which": "the Si whose bonds the defect changes most, or one of several such, which is on or near a site of its own, 1.6 Å from the nearest part of the defect", "neighbours_in_r²SCAN": "1 O at 1.64 Å, 1 N at 1.72 Å and 2 Si at 2.33 Å", "against": "the line of Si in the perfect crystal", "shift_eV": {"r²SCAN": 0.95, "HSE06": 0.9, "PBEsol": 0.81}, "agreement_between_methods": "The three methods agree on the sign. They span 0.14 eV, or 16% of their mean size.", "parts_in_r²SCAN_eV": {"initial_state": 0.41, "screening": 0.54}, "alignment_and_images_included_in_r²SCAN_eV": -0.17, "reference_sites_in_r²SCAN": [{"neighbours": "4 Si at 2.36 Å"}]}], "structure_in_r²SCAN": {"shape": "One N lies between the sites, with 3 Si at 1.72 to 1.76 Å. One O lies between the sites, with 2 Si at 1.64 to 1.65 Å. Those two atoms are 2.68 Å apart. Of the host's other atoms, these have drawn apart: Si–Si from 2.36 to 3.12 Å.", "largest_force_eV_per_Å": 0.02, "triplet_above_the_closed_shell_at_this_structure_and_k_point_eV": 0.5, "nearest_and_most_shifted_atoms": {"columns": "atom, x, y and z (Å from the defect's middle), and initial-state shift (eV; N 1s, O 1s and Si 2p) from its own site in the perfect crystal, or for one of the defect's own atoms from its reference", "rows": ["N1 0.906 -0.904 -0.397 -0.85", "O2 -0.905 0.905 0.397 +0.13", "Si3 -0.245 0.249 -0.951 +0.41", "Si4 -2.010 2.014 0.927 +0.34", "Si5 2.049 -2.046 -1.058 -0.02", "Si6 1.206 -1.183 1.311 -0.41", "Si7 -3.431 0.643 2.165 -0.36", "Si8 -0.640 3.435 2.164 -0.35", "Si9 0.716 -3.557 -2.186 -0.42", "Si10 3.565 -0.708 -2.178 -0.42", "Si11 -1.966 -0.817 -2.113 -0.44", "Si12 0.822 1.971 -2.111 -0.45", "Si13 -0.683 -2.125 2.247 -0.55", "Si14 2.128 0.705 2.249 -0.57", "Si15 3.157 -3.154 0.733 -0.12", "Si16 -3.289 3.294 -0.620 -0.14"]}, "references": {"N_Si(-1)": "One N lies 0.76 Å from a 4-fold site of Si, with 3 Si at 1.83 Å.", "O_i(0)": "One O lies between the sites, with 2 Si at 1.61 Å. Of the host's other atoms, these have drawn apart: Si–Si from 2.36 to 3.21 Å."}, "primitive_cell_Å": ["0.0000 2.7221 -2.7221", "-2.7221 -2.7221 0.0000", "0.0000 2.7221 2.7221"], "supercell_matrix": [[-3, -6, -3], [-3, 0, 3], [-3, 0, -3]], "nearest_image_Å": 16.3}, "run_times": ["r²SCAN relaxation in VASP, with core levels and a triplet's single point, 2 runs (216 to 218 atoms): 1,553 to 2,065 s each on 16 vCPUs (AMD EPYC).", "r²SCAN relaxation of the perfect cell in VASP, with core levels and Bader charges (216 atoms): 645 s on 16 vCPUs (AMD EPYC).", "r²SCAN relaxation in VASP, with core levels, a triplet's single point and Bader charges (217 atoms): 2,161 s on 16 vCPUs (AMD EPYC).", "r²SCAN single point in VASP, and its Bader charges in critic2 (216 atoms): 600 s on 16 vCPUs (AMD EPYC).", "r²SCAN single points without a core hole and with each, in VASP, from a semilocal warm-up, 4 runs (216 to 218 atoms): 970 to 2,854 s each on 16 vCPUs (AMD EPYC).", "HSE06 single point without a core hole, in VASP, from a semilocal warm-up, 4 runs (216 to 218 atoms): 1,399 to 2,509 s each on 16 vCPUs (AMD EPYC).", "HSE06 single point with a core hole, in VASP, from a semilocal warm-up, 6 runs (216 to 218 atoms): 1,311 to 2,198 s each on 16 vCPUs (AMD EPYC, Intel Xeon).", "PBEsol single points without a core hole and with each, in VASP, from a semilocal warm-up, 4 runs (216 to 218 atoms): 415 to 1,526 s each on 16 vCPUs (AMD EPYC).", "PBEsol single point without a core hole, in VASP, from a semilocal warm-up (216 atoms): 205 s on 16 vCPUs (AMD EPYC)."]}